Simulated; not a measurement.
{"formula": "NdZnPO", "space_group": "R-3m", "property": "Bader charges", "method": {"name": "r²SCAN, with Bader's analysis of the density", "program": "our DFT code", "known_error": "In our tests on ten compounds of lanthanides with 4f in the core, our DFT code's charge on the lanthanide was 0.03 to 0.08 e higher than VASP's, and no other element's differed by more."}, "notes": ["A Bader charge is not an oxidation state: in a salt it's usually smaller, and in an alloy it also counts how the atoms share the space.", "Our own script averages the atoms' charges, and gives any maximum of the density on a bond between two like atoms of a non-metal or metalloid to those atoms.", "The remaining notes are on the crystal's structure and ground state.", "Nd is calculated as trivalent, with its 4f electrons held in the core, so their moment and levels are left out. Its PAW file is pslibrary's, regenerated with an added f projector that was set by agreement with VASP.", "The gap in r²SCAN is typically 20 to 30% too narrow, by our tests."], "caution": "The crystal's structure or ground state is in some doubt; see the notes after the results.", "values": {"mean_charges_e": {"Nd": 2.06, "Zn": 0.66, "P": -1.31, "O": -1.41}, "mean_basin_volumes_Å3": {"Nd": 17.7, "Zn": 13.5, "P": 25.1, "O": 14.9}}, "structure": {"cell": {"a": 3.979, "c": 31.129}, "sites": [["Nd", "6c", 0, 0, 0.1186], ["Zn", "6c", 0, 0, 0.3039], ["P", "6c", 0, 0, 0.3853], ["O", "6c", 0, 0, 0.1949]], "relaxed_in": "r²SCAN", "starting_structure": "a calculated one from the Materials Project"}, "ground_state": {"method": "r²SCAN", "program": "our DFT code", "energy_above_hull_meV_per_atom": 0, "magnetic_order_without_4f_moments": "none"}, "notes_on_the_results": {"notes": ["The remaining notes are on the crystal's structure and ground state.", "Learned potentials relaxed some other structures of this formula and put them higher, and DFT didn't calculate them, so one may still be lower."]}, "run_times": {"this_property": ["Our DFT code, r²SCAN single point with Bader charges (8 atoms, 338 k-points): 12 s on 4 vCPUs (AMD EPYC)."]}}